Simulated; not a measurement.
{"formula": "Sr2Pt7GaP3", "space_group": "I-4m2", "property": "plasma frequency and Fermi velocity", "method": {"name": "r²SCAN", "program": "The DFT code and BoltzTraP2 26.3.1", "known_error": "In our tests on 28 metals, its plasma frequencies missed the measured ones by 13% in the median and were mostly too high, most of all in the magnets Fe and FeSn, at 1.7 and 2.6 times the measured."}, "notes": ["BoltzTraP2 interpolated the bands from 245 irreducible k-points. The sums over the Fermi surface are at 300 K, without spin–orbit coupling. The plasma frequency is Drude's, unscreened. All electrons are taken to have one mean free path λ, which isn't calculated. Correlations that make electrons heavier are left out."], "structure": {"cell": {"a": 4.086, "c": 27.154}, "sites": [["Sr", "4e", 0, 0, 0.3348], ["Pt", "2a", 0, 0, 0], ["Pt", "4e", 0, 0, 0.2062], ["Pt", "4f", 0, 0.5, 0.0698], ["Pt", "4f", 0, 0.5, 0.5719], ["Ga", "2b", 0, 0, 0.5], ["P", "2c", 0, 0.5, 0.25], ["P", "4e", 0, 0, 0.1196]], "relaxed_in": "r²SCAN", "starting_structure": "a calculated one, made by putting other elements into a structure from the Materials Project or the Crystallography Open Database and relaxing it with the learned potential PET-OMat"}, "values": {"plasma_frequency_eV": 2.31, "rms_fermi_velocity_1e5_m_per_s": 3.34, "resistivity_times_mean_free_path_1e-16_ohm_m2": 32.5, "lowest_plasma_frequency_eV": 0.55, "highest_plasma_frequency_eV": 2.8, "resistivity_times_mean_free_path_along_best_axis_1e-16_ohm_m2": 22.3, "resistivity_times_mean_free_path_along_worst_axis_1e-16_ohm_m2": 367}, "ground_state": {"method": "r²SCAN", "program": "dft", "energy_above_hull_meV_per_atom": 23, "magnetic_order": "none"}, "notes_on_the_results": {"notes": ["The plasma frequency is 2.80 eV in the ab plane and 0.55 along c, with a root mean square of 2.31. On their own k-mesh, these sums have 0.32 states per eV and atom at the Fermi level.", "The resistivity times λ is 22.3 × 10⁻¹⁶ Ω m² in the ab plane and 367 along c, with a harmonic mean of 32.5."]}, "run_times": {"this_property": ["r²SCAN single point with band energies (13 atoms, 200 k-points, bands at 45 k-points): 26 s on 4 vCPUs (AMD EPYC).", "r²SCAN single point with band energies, 4 runs (13 atoms, 200 k-points): from 18 s (bands at 106 k-points) to 47 s (bands at 320 k-points) on 16 vCPUs (AMD EPYC), summing to 2.2 min.", "BoltzTraP2, band interpolation and Boltzmann transport, 3 runs (13 atoms, 8 bands): from 4 s (45 irreducible k-points) to 5 s (245 irreducible k-points) on 4 vCPUs (AMD EPYC), summing to 13 s.", "Together these used 37 vCPU-minutes."]}}